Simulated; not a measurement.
{"formula": "Ba2YNbO6", "space_group": "I4/m", "property": "spin–orbit splittings at the band edges", "method": {"name": "r²SCAN with spin–orbit coupling", "program": "dft", "known_error": "In our tests on 11 semiconductors with no atom heavier than tellurium, r²SCAN's split-off energies were typically 5% under the measured ones (in Carrier and Wei, arXiv:cond-mat/0403409), while its gaps are usually too narrow, and its spin splittings have had only one test against measurement (Sakano et al., arXiv:1205.3005)."}, "notes": ["The bands, and so the gap, were made self-consistent with spin–orbit coupling, with no atom moved.", "The crystal has an inversion, which with time reversal keeps every level twofold, so no band's spins are split.", "Coordinates of k are in the reciprocal axes of the conventional cell.", "The remaining notes are on the crystal's structure and ground state.", "In a wide-gap oxide of Ti, V, Nb, Ta, Mo or W, the gap in r²SCAN is typically 0 to 15% below the measured edge of absorption, by our tests."], "structure": {"cell": {"a": 5.964, "c": 8.486}, "sites": [["Ba", "4d", 0, 0.5, 0.25], ["Y", "2a", 0, 0, 0], ["Nb", "2b", 0, 0, 0.5], ["O", "4e", 0, 0, 0.2643], ["O", "8h", 0.2375, 0.2917, 0]], "relaxed_in": "r²SCAN", "starting_structure": "a guess, made by putting other elements into another crystal's structure, and relaxing or resizing it with learned potentials"}, "values": {"r²SCAN_gap_without_the_coupling_eV": 3.6, "r²SCAN_gap_with_the_coupling_eV": 3.6, "valence_top_at": "zone-boundary point k = (0, 0, 1)", "conduction_bottom_at": "Γ", "valence_spin_splitting_meV": 0, "valence_spin_splitting_coefficient_α_eV_Å": 0, "conduction_spin_splitting_meV": 0, "conduction_spin_splitting_coefficient_α_eV_Å": 0}, "measured": ["Measured on Ba2YNbO6 (Fm-3m): band gap 3.8 eV (powder, diffuse reflectance)."], "ground_state": {"method": "r²SCAN", "program": "dft", "energy_above_hull_meV_per_atom": 0, "magnetic_order": "none"}, "notes_on_the_results": {"notes": ["Without the coupling, neither edge is a threefold level that lies clear of the other bands, so no split-off energy is given."]}, "run_times": {"this_property": ["r²SCAN+SOC single point with band energies (10 atoms, 4×4×4 k-mesh, with a search for the band edges over many further k-points): 9 s on 16 vCPUs (AMD EPYC)."]}}